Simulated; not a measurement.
{"formula": "MgZn4Co6O16", "space_group": "Cm", "property": "relaxed structure and formation energy", "method": {"name": "r²SCAN+U (U = 2.3 eV on Co)", "program": "dft", "known_error": "On oxides and halides with a U in our tests, it missed measured formation enthalpies by 0.03 eV per atom and volumes by 1% on average. Its competing phases and elements may have used any of our builds. Put on one zero, their energies agreed within 0.13 meV per atom in nine of ten, but about one magnetic run in fifty ended in another state."}, "notes": ["A learned potential took the relaxation's first steps, and DFT finished it. No distortion of lower symmetry was looked for, except any that an order of spins or orbitals brings, so the crystal may be unstable against one.", "The hull is built from a list of measured and predicted phases of these elements, in the same method. Most of those were relaxed by a learned potential and then loosely by DFT, which in a few left the potential's cell as it was.", "The energies of the metals with a U, and of O₂, F₂ and Cl₂, each have a shift that is fitted to measured formation enthalpies.", "A label such as Zn1 counts that element's sites, in the structure's order.", "The formation energy is relative to hcp Mg, hcp Zn, Co's fitted energy and O₂'s fitted energy.", "In our tests on oxides, the gap in r²SCAN with a U missed measured ones by 0.5 eV on average, and was about as often too wide as too narrow.", "r²SCAN+U can choose the wrong magnetic order, or give one to a crystal that really has none.", "With a U, an order of the d orbitals can distort a crystal far more than it really does."], "caution": "Some of these results are doubtful; see the notes after them.", "values": {"formation_energy_eV_per_atom": -1.331, "energy_above_hull_meV_per_atom": 141, "band_gap_eV": 0.12, "gap_is_direct": false, "least_direct_gap_eV": 0.15, "density_g_per_cm3": 5.63, "volume_Å3_per_atom": 9.78, "magnetic_order": "ferromagnetic", "kind_of_order_is_decided_in_this_method": false, "net_moment_μB_per_formula_unit": 4.0, "dimensions_of_bonding": 3, "is_polar": true, "nearest_neighbours_Å": {"Co–O": 1.83, "Mg–O": 1.84, "Zn–O": 1.87}, "neighbours": {"Mg": "4 O (1 at 1.84, 1 at 1.88 and 2 at 1.90 Å) [MgO₄, with angles of 89, 92, 124 and 125°]", "Zn1": "6 O (3 at 1.95 to 2.00 and 3 at 2.27 to 2.28 Å) [ZnO₆ octahedron, uneven bonds, angles 68 to 97°]", "Zn2": "4 O (1 at 1.87, 2 at 1.89 and 1 at 2.03 Å) [ZnO₄ tetrahedron, angles 105 to 114°]", "Zn3": "6 O at 2.03 to 2.12 Å [ZnO₆ octahedron, angles 73 to 96°]", "Zn4": "4 O (3 at 1.96 and 1 at 1.99 Å) [ZnO₄ tetrahedron]", "Co1, Co2 and Co4": "6 O at 1.83 to 1.96 Å [CoO₆ octahedron, angles 80 to 99°]", "Co3": "6 O at 1.89 to 1.94 Å [CoO₆ octahedron, angles 82 to 99°]", "O1 and O12": "1 Mg at 1.88 to 1.90 Å, 2 Co at 1.89 to 1.94 Å and 1 Zn at 1.95 to 2.00 Å", "O2": "3 Co at 1.91 Å and 1 Zn at 2.03 Å", "O3 and O11": "2 Co at 1.91 to 1.92 Å and 2 Zn (1 at 1.96 and 1 at 2.27 to 2.28 Å)", "O4 and O10": "2 Zn at 1.87 to 2.12 Å and 2 Co at 1.86 to 1.89 Å", "O5": "3 Co (2 at 1.94 and 1 at 1.96 Å) and 1 Zn at 1.99 Å", "O6 and O9": "2 Co at 1.83 Å (101 to 102° apart) and 1 Zn at 2.05 to 2.06 Å", "O7": "1 Mg at 1.84 Å and 3 Co (2 at 1.87 and 1 at 1.88 Å)", "O8": "3 Co at 1.90 Å"}, "shortest_distances_of_other_pairs_Å": {"Mg–Co": 2.68, "Co–Co": 2.82, "Zn–Co": 3.01, "Mg–Zn": 3.26, "Zn–Zn": 3.37}, "lowest_mixture_of_other_formulas": [{"formula": "ZnCo2O4", "space_group": "Fd-3m", "share_of_atoms": 0.778, "formation_energy_eV_per_atom": -1.439, "structure_is_from": "the Materials Project"}, {"formula": "MgO", "space_group": "Fm-3m", "share_of_atoms": 0.074, "formation_energy_eV_per_atom": -3.047, "structure_is_from": "the Materials Project"}, {"formula": "ZnO", "space_group": "P6_3mc", "share_of_atoms": 0.074, "formation_energy_eV_per_atom": -1.71, "structure_is_from": "the Materials Project"}, {"formula": "O2", "share_of_atoms": 0.074}], "energy_above_that_mixture_meV_per_atom": 141}, "structure": {"cell": {"a": 9.867, "b": 5.674, "c": 9.428, "beta": 90.08}, "sites": [["Mg", "2a", 0, 0, 0], ["Zn", "2a", 0.3302, 0, 0.0085], ["Zn", "2a", 0.3362, 0, 0.3897], ["Zn", "2a", 0.6631, 0, 0.4944], ["Zn", "2a", 0.6645, 0, 0.9016], ["Co", "2a", 0.1632, 0, 0.7072], ["Co", "2a", 0.8323, 0, 0.2251], ["Co", "4b", 0.0835, 0.2505, 0.2247], ["Co", "4b", 0.4143, 0.2514, 0.707], ["O", "2a", 0.1582, 0, 0.1108], ["O", "2a", 0.3303, 0, 0.6053], ["O", "2a", 0.4794, 0, 0.8256], ["O", "2a", 0.5197, 0, 0.3394], ["O", "2a", 0.6648, 0, 0.1123], ["O", "2a", 0.8399, 0, 0.611], ["O", "2a", 0.9972, 0, 0.8051], ["O", "2a", 0.9996, 0, 0.3245], ["O", "4b", 0.076, 0.2364, 0.6124], ["O", "4b", 0.2429, 0.2774, 0.3349], ["O", "4b", 0.2566, 0.2242, 0.8234], ["O", "4b", 0.4176, 0.2645, 0.115]], "relaxed_in": "r²SCAN+U (U = 2.3 eV on Co)", "before_relaxation": {"source": "a calculated one from the Alexandria database", "space_group": "P3m1", "cell": {"a": 5.755, "c": 9.545}, "sites": [["Mg", "1a", 0, 0, 0], ["Zn", "1b", "1/3", "2/3", 0.0067], ["Zn", "1b", "1/3", "2/3", 0.3917], ["Zn", "1c", "2/3", "1/3", 0.4971], ["Zn", "1c", "2/3", "1/3", 0.8996], ["Co", "3d", 0.1658, 0.8342, 0.7083], ["Co", "3d", 0.8328, 0.1672, 0.2248], ["O", "1a", 0, 0, 0.323], ["O", "1a", 0, 0, 0.8052], ["O", "1b", "1/3", "2/3", 0.6072], ["O", "1c", "2/3", "1/3", 0.1139], ["O", "3d", 0.1583, 0.8417, 0.1149], ["O", "3d", 0.4816, 0.5184, 0.826], ["O", "3d", 0.5185, 0.4815, 0.3359], ["O", "3d", 0.8428, 0.1572, 0.6134]]}}, "notes_on_the_results": {"notes": ["The crystal's structure is within 0.1 Å of space group P3m1.", "The crystal's relaxation began in space group P3m1 with 27 atoms in the primitive cell, and didn't keep that symmetry.", "Through its 4 O, Mg shares edges with 3 Co, and corners with 3 Zn and 3 Co. Through its 6 O, Zn1 shares edges with 3 Co, and corners with 3 Mg, 3 Zn (Zn–O–Zn 108 to 109°) and 6 Co. Through their 4 O, Zn2 and Zn4 each share corners with 3 Zn (Zn–O–Zn 108 to 119°) and 9 Co. Through its 6 O, Zn3 shares edges with 3 Co, and corners with 3 Zn (Zn–O–Zn 119°) and 6 Co. Through their 6 O, Co1 and Co4 each share edges with 1 Zn and 4 Co, and corners with 1 Mg and 5 Zn. Through their 6 O, Co2 and Co3 each share edges with 1 Mg, 1 Zn and 4 Co, and corners with 5 Zn.", "No other structure of this formula was found to lie lower.", "The magnetic order is undecided, since the lowest states are too close to rank with confidence.", "Occupations of the d shells' natural orbitals, out of 1 for each spin, with U = 2.3 eV on Co: Co4, majority 1.00, 0.99 × 2, 0.49, 0.43 and minority 0.99 × 2, 0.49, 0.42, 0.34; Co1, majority 1.00, 0.99 × 2, 0.50, 0.43 and minority 0.99 × 2, 0.49, 0.41, 0.34; Co3, majority 0.99 × 2, 0.98, 0.34, 0.33 and minority 0.99 × 3, 0.34, 0.32; Co2, majority 1.00 × 3, 0.56 × 2 and minority 0.99 × 2, 0.47, 0.33, 0.18.", "The electrons with a U may settle in several states, and this is the lowest that a search found in this cell. The orbitals with a U have less symmetry than the starting structure, and the atoms were free to follow.", "The band gap is indirect, from a point near k = (0.44, 0.18, −0.5) to a point near k = (0, 0.66, 0.42). Both edges of the gap belong to the minority spin. The least direct gap within one spin lies at a point near k = (1, 0.31, −0.5). Here k is in the reciprocal axes of the conventional cell."]}, "run_times": {"relaxation_and_ground_state": ["The learned potential PET-OMat, first guess at the structure, which DFT may not use (27 atoms): 18 s on 4 vCPUs (AMD EPYC).", "r²SCAN+U single point, 19 runs (27 atoms): from 27 s (75 k-points, light settings) to 4.9 min (48 k-points, spin-polarised) on 4 vCPUs (AMD EPYC), summing to 30 min.", "r²SCAN+U single point, 40 runs (spin-polarised): from 28 s (27 atoms, 36 k-points) to 4.9 min (27 atoms, 96 k-points, light settings) on 16 vCPUs (AMD EPYC), summing to 60 min.", "r²SCAN+U search for the lowest filling of the orbitals, 4 runs (27 atoms, spin-polarised, light settings): from 86 s (16 k-points) to 36 min (18 k-points) on 4 vCPUs (AMD EPYC), summing to 92 min.", "r²SCAN+U single point, 2 runs (27 atoms, spin-polarised): 6.9 min (36 k-points) and 7.2 min (48 k-points) on 16 vCPUs (AMD EPYC).", "r²SCAN+U single point, 2 runs (27 atoms, 48 k-points, spin-polarised): 84 to 97 s each on 4 vCPUs (AMD EPYC).", "r²SCAN+U relaxation, 4 runs (27 atoms, spin-polarised): from 2.3 min (144 k-points, 8 steps) to 8.5 min (196 k-points, 13 steps) on 16 vCPUs (AMD EPYC), summing to 25 min.", "r²SCAN+U single point with band energies, 3 runs (27 atoms, 160 k-points, spin-polarised): from 57 s (bands at 15 k-points) to 1.8 min (bands at 146 k-points) on 16 vCPUs (AMD EPYC), summing to 4.2 min.", "Together these used 36 vCPU-hours."]}}